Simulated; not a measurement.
{"case": "Sn in place of Si at the interface of CoSi₂(111) on Si(111), type B", "method": "The results below are calculated by density functional theory, and not measured. Each follows the name of its functional. The learned potential PET-MAD relaxed 142 starting structures. From its lowest, r²SCAN in our DFT code (PAW, 500 eV, Gaussian smearing of 0.1 eV) relaxed 7 to 0.02 eV/Å on a shifted 3×3 k-mesh, and gave the listed sites' values on 6×6. The slab has a dipole correction. Its two ends are held, at the distance that PET-MAD's relaxation or else the clean cell gave, unless r²SCAN's stress across it was over 0.3 GPa and so reset that. HSE06, also in our DFT code, ran on the whole cell at r²SCAN's structures. Its value is its difference from r²SCAN on 4×4, added to r²SCAN's. Taking that on 3×3 instead moves the energies and shifts that are given by up to 0.02 eV. For 5 of HSE06's sites our DFT code warned that a state with a gap or unpaired electrons might lie lower, which wasn't pursued. Band edges are the bulk crystal's in the same functional, placed in the cell by the potential at its atoms. For the lower density, only each region's lowest site, and any undistorted rival of a distorted one, were relaxed again by r²SCAN in a wider cell, with spin where they had it and values on 3×3. The meshes leave a change of under about 0.03 eV between the densities unresolved. A site has spin only where a moment is given. Nothing has spin–orbit coupling.", "check_against_measurements": "This method failed its check against measurements: r²SCAN missed 14 segregation and partition energies at silicides and germanides by 0.46 eV (root mean square), against 0.28 eV for guessing zero, though nearly all of those rest on one study each and about half weren't at equilibrium. Its shifts at the lowest site missed 22 measured changes in the effective barrier, mostly at unknown densities of dopant, by 0.26 eV, against 0.29 eV for guessing no change, and had the right sign for only 11 of the 15 that were 0.1 eV or more. No measurement tested the segregation energy from the semiconductor's interior, which site is lowest, the barriers themselves, or any value in HSE06 or at the lower density.", "numerical_checks": "In 24 cases at contacts, r²SCAN single points in VASP came within 0.08 eV of our DFT code's for one segregation energy each and any shift, and a finer k-mesh moved those by up to 0.04 eV. A longer search found no lower site for that energy but for a form of Se in Si that only a dense sheet can take. A slab thinner by a fifth moved four dopants' energies at one contact by up to 0.07 eV from the semiconductor's interior and 0.13 eV from the metal's.", "limits": "This is one ordered interface at 0 K, with one dopant atom in each cell. It has no steps, dislocations, vacancies, clusters or second phases, which can dominate a real sample, and nothing tests whether so much of the dopant would dissolve.", "interface": "Calculated figures here are r²SCAN's, unless another method is named. CoSi₂ (fluorite type, space group Fm-3m, with a = 5.32 Å before straining) is laid with its (111) face on Si(111), and its [−1 0 1] direction along the semiconductor's [1 0 −1]. The semiconductor has r²SCAN's own lattice, and the contact is strained to fit it, by +2.4% both along that direction and across it. That leaves it under a mean tension of 5.6 GPa, which a relaxed film lacks. That stress lowers a dopant's energy inside the contact by about 0.18 eV for each 5 Å³ that it adds, and does the opposite for one that shrinks the crystal. The Si ends in a plane of 4 Si. The next plane has 4 Si, and the one over it 4 Co. The bonds from the semiconductor to the contact, up to 1.2 times the sum of the covalent radii, are 4 Si–Co of 2.35 Å. In type B the silicide is turned by 180° about the normal. Each Co atom at the interface has eight Si neighbours. The slab has 29 Å of the semiconductor under 16 Å of the contact. The contact's far face is held on the strained crystal's sites, and is bare. Hydrogen closes every bond of the semiconductor's far face. The learned potential PET-MAD searched over where each crystal ends and how the two lie, with single atoms of Co and Si added or removed, and r²SCAN relaxed 5 of its lowest structures. The lowest of those was taken. Short anneals with that potential then found no lower arrangement of the same atoms. The search may have missed a lower structure, and kept only abrupt ones, so any mixing or further reaction of the two crystals is left out. The structure wasn't compared with a measured one.", "definitions": "The segregation energy is that of the cell with Sn on the lowest site found at the interface, less that with it on the lowest found in one side's interior, both in place of Si. It is negative where the dopant prefers the interface, which reaches from about 4.5 Å under the boundary to 2.9 Å over it. The boundary is the height at which Si, below, meets CoSi₂. The energies in sites count from that lowest site at the interface. Every cell is neutral and has one dopant, so in an interior too the dopants form a sheet. Its carriers can pass to the other side, 1 to 2 nm away, so that reference isn't a bulk crystal's at a set Fermi level. The shift is the doped cell's barrier for electrons less the clean cell's, from the electrostatic potential at the deep atoms of each side, so that it includes any band bending in the first 1 to 2 nm. The barrier for holes changes by as much the other way. A barrier lies between the Fermi level and a band edge of bulk Si, and is negative where the Fermi level is in that band. Sn was also tried in place of Co or as an interstitial, with DFT only where the potential put that near the lowest. Sites that replace different atoms are compared at the chemical potentials that the crystals Si and CoSi₂ set.", "warnings": ["In r²SCAN the fit leaves CoSi₂ under a mean tension of 5.6 GPa, which can move a misfitting dopant's energy there by tenths of an eV from a relaxed film's."], "dopant_density_in_1e14_per_cm2": 1.95, "segregation_energy_eV": {"from the interior of Si": {"r2SCAN": -0.31, "HSE06": -0.3}, "from the interior of CoSi₂": {"r2SCAN": -1.07, "HSE06": -0.98}}, "electron_barrier_shift_eV": {"r2SCAN": -0.1, "HSE06": -0.09}, "lowest_site_at_the_interface": {"relaxed_in": "r2SCAN", "place": "the first atomic layer of Si", "sort": "in place of Si", "height_over_the_boundary_A": -1.2, "neighbours": "3 Si at 2.55 Å and 1 Co at 2.59 Å", "replaces_atom": 72}, "partition_energy_eV": {"inside CoSi₂ less inside Si": {"r2SCAN": 0.77, "HSE06": 0.68}}, "barriers_eV": {"r2SCAN": {"clean": {"for electrons": 0.53, "for holes": 0.25}, "doped": {"for electrons": 0.43, "for holes": 0.35}}, "HSE06": {"clean": {"for electrons": 0.71, "for holes": 0.45}, "doped": {"for electrons": 0.62, "for holes": 0.54}}}, "at_a_lower_density_in_r2SCAN": {"dopant_density_in_1e14_per_cm2": 0.65, "segregation_energy_eV": {"from the interior of Si": -0.32, "from the interior of CoSi₂": -1.14}, "electron_barrier_shift_eV": -0.03, "neighbours_at_the_interface": "3 Si at 2.58 Å and 1 Co at 2.60 Å"}, "sites": [{"relaxed_in": "r2SCAN", "place": "the interior of Si", "sort": "in place of Si", "height_over_the_boundary_A": -14.6, "neighbours": "4 Si at 2.50 to 2.54 Å", "replaces_atom": 36, "counts_as_the_interface": false, "energy_eV": {"r2SCAN": 0.31, "HSE06": 0.3}}, {"relaxed_in": "r2SCAN", "place": "the sixth atomic layer of Si", "sort": "in place of Si", "height_over_the_boundary_A": -8.3, "neighbours": "4 Si at 2.50 to 2.54 Å", "replaces_atom": 40, "counts_as_the_interface": false, "energy_eV": {"r2SCAN": 0.31}}, {"relaxed_in": "r2SCAN", "place": "the third atomic layer of Si", "sort": "in place of Si", "height_over_the_boundary_A": -4.3, "neighbours": "4 Si at 2.50 to 2.52 Å", "replaces_atom": 70, "counts_as_the_interface": true, "energy_eV": {"r2SCAN": 0.32, "HSE06": 0.31}, "electron_barrier_shift_eV": {"r2SCAN": -0.03, "HSE06": -0.01}}, {"relaxed_in": "r2SCAN", "place": "the second atomic layer of Si", "sort": "in place of Si", "height_over_the_boundary_A": -2.1, "neighbours": "4 Si at 2.53 to 2.58 Å", "replaces_atom": 71, "counts_as_the_interface": true, "energy_eV": {"r2SCAN": 0.05, "HSE06": 0.06}, "electron_barrier_shift_eV": {"r2SCAN": -0.13, "HSE06": -0.16}}, {"relaxed_in": "r2SCAN", "place": "the first atomic layer of Si", "sort": "in place of Si", "height_over_the_boundary_A": -1.2, "neighbours": "3 Si at 2.55 Å and 1 Co at 2.59 Å", "replaces_atom": 72, "counts_as_the_interface": true, "energy_eV": {"r2SCAN": 0.0, "HSE06": 0.0}, "electron_barrier_shift_eV": {"r2SCAN": -0.1, "HSE06": -0.09}}, {"relaxed_in": "r2SCAN", "place": "the first atomic layer of CoSi₂", "sort": "in place of Si", "height_over_the_boundary_A": 0.6, "neighbours": "3 Co at 2.44 Å and 6 Si at 2.78 to 2.82 Å", "replaces_atom": 73, "counts_as_the_interface": true, "energy_eV": {"r2SCAN": 0.74}, "electron_barrier_shift_eV": {"r2SCAN": -0.11}}, {"relaxed_in": "r2SCAN", "place": "the interior of CoSi₂", "sort": "in place of Si", "height_over_the_boundary_A": 8.2, "neighbours": "4 Co at 2.44 to 2.45 Å and 6 Si at 2.75 to 2.79 Å", "replaces_atom": 115, "counts_as_the_interface": false, "energy_eV": {"r2SCAN": 1.07, "HSE06": 0.98}}], "change_in_an_electrons_potential_energy": {"about": "In r²SCAN, with the dopant on that lowest site: the median over the other atoms in slices of 4 Å, against the deep atoms of Si.", "height_over_the_boundary_A": [-30, -27, -22, -17, -14, -10, -6, -2, 2, 6, 10, 14, 17], "eV": [0.0, 0.0, 0.0, 0.0, 0.0, 0.0, -0.02, 0.09, 0.11, 0.1, 0.1, 0.1, 0.1]}, "structures": {"about": "Cartesian positions in Å, both relaxed in r²SCAN. The doped one has the lowest site at the interface, and began from PET-MAD's relaxed structure. Atoms count from 1.", "cell": [[7.6993, 0.0, 0.0], [-3.8496, 6.6678, 0.0], [0.0, 0.0, 61.9063]], "boundary_z": 38.22, "held_atoms": [1, 2, 8, 9, 15, 16, 22, 23, 29, 30, 31, 32, 120, 122, 123, 131, 133, 134, 142, 144, 145, 153, 155, 156], "clean": ["Si -1.916 3.330 7.995", "Si 0.008 4.442 8.755", "Si 0.011 4.439 11.109", "Si 1.936 5.550 11.895", "Si 1.938 5.548 14.251", "Si -3.836 6.660 15.037", "Si -3.834 6.658 17.394", "Si -3.840 6.665 7.995", "Si 1.934 1.108 8.755", "Si 1.936 1.105 11.109", "Si 3.861 2.217 11.895", "Si 3.863 2.215 14.251", "Si -1.911 3.326 15.037", "Si -1.909 3.324 17.394", "Si 1.934 3.331 7.996", "Si 3.859 4.442 8.755", "Si 3.861 4.439 11.109", "Si -1.913 5.550 11.895", "Si -1.911 5.548 14.252", "Si 0.013 6.660 15.037", "Si 0.015 6.658 17.394", "Si 0.009 6.664 7.995", "Si 5.783 1.107 8.755", "Si 5.786 1.105 11.109", "Si 0.011 2.217 11.895", "Si 0.013 2.215 14.251", "Si 1.938 3.326 15.037", "Si 1.940 3.324 17.394", "H -1.917 3.331 6.500", "H -3.843 6.665 6.500", "H 1.934 3.329 6.501", "H 0.007 6.664 6.500", "Si 1.940 1.101 18.180", "Si 1.942 1.100 20.537", "Si 3.867 2.211 21.322", "Si 3.869 2.209 23.679", "Si -1.906 3.320 24.465", "Si -1.904 3.319 26.822", "Si 0.021 4.430 27.608", "Si 0.022 4.428 29.965", "Si 1.947 5.540 30.750", "Si 0.015 4.435 18.180", "Si 0.017 4.433 20.537", "Si 1.942 5.545 21.322", "Si 1.944 5.543 23.679", "Si -3.831 6.654 24.465", "Si -3.828 6.652 26.822", "Si 1.946 1.096 27.608", "Si 1.947 1.094 29.965", "Si 3.872 2.206 30.750", "Si 5.790 1.101 18.180", "Si 5.792 1.100 20.537", "Si 0.017 2.211 21.322", "Si 0.019 2.209 23.679", "Si 1.944 3.320 24.465", "Si 1.946 3.319 26.822", "Si 3.870 4.430 27.608", "Si 3.872 4.428 29.965", "Si -1.903 5.540 30.750", "Si 3.865 4.435 18.180", "Si 3.867 4.434 20.537", "Si -1.908 5.545 21.322", "Si -1.906 5.543 23.679", "Si 0.019 6.654 24.465", "Si 0.021 6.652 26.822", "Si 5.795 1.096 27.608", "Si 5.797 1.095 29.965", "Si 0.022 2.206 30.750", "Si 1.948 5.539 33.107", "Si -3.827 6.650 33.893", "Si -3.823 6.648 36.241", "Si 1.951 1.092 37.137", "Si 0.019 2.199 39.100", "Si 0.023 2.205 33.107", "Si 1.948 3.316 33.893", "Si 1.952 3.315 36.241", "Si 3.876 4.426 37.137", "Si 1.944 5.532 39.100", "Co 5.794 1.087 39.485", "Si 5.798 1.085 41.914", "Si 1.945 3.310 40.379", "Co 0.021 6.643 42.619", "Si -0.001 6.655 44.929", "Si 0.017 2.200 43.371", "Co 0.020 4.421 39.484", "Si 0.024 4.419 41.914", "Si 3.870 6.644 40.379", "Co 5.795 3.309 42.619", "Si 5.773 3.321 44.929", "Si 1.941 5.534 43.371", "Si -1.902 5.538 33.108", "Si 0.023 6.650 33.893", "Si 0.027 6.648 36.241", "Si 5.801 1.092 37.138", "Si 3.869 2.199 39.100", "Si 3.873 2.205 33.107", "Si -1.902 3.316 33.893", "Si -1.898 3.314 36.241", "Si 0.026 4.426 37.137", "Si -1.905 5.532 39.100", "Co 1.944 1.087 39.484", "Si 1.949 1.085 41.914", "Si 5.795 3.310 40.379", "Co 3.870 6.643 42.619", "Si 3.849 6.655 44.929", "Si 3.866 2.200 43.371", "Co 3.869 4.421 39.485", "Si 3.874 4.419 41.914", "Si 0.020 6.644 40.379", "Co 1.946 3.309 42.619", "Si 1.924 3.321 44.929", "Si -1.908 5.534 43.371", "Co -1.926 5.544 45.662", "Si -1.922 5.541 47.957", "Si 5.772 1.100 46.368", "Co 3.847 4.433 48.674", "Si 3.862 4.424 50.980", "Si -0.007 6.658 49.381", "Co 1.934 3.315 51.678", "Si 1.925 3.321 53.972", "Si -1.920 5.540 52.421", "Co 0.000 2.209 54.689", "Si 3.850 4.431 55.406", "Co -0.001 2.210 45.662", "Si 0.003 2.207 47.957", "Si 3.847 4.434 46.368", "Co 5.772 1.099 48.674", "Si 5.787 1.091 50.980", "Si 1.918 3.324 49.381", "Co 0.009 6.649 51.678", "Si 0.000 6.654 53.972", "Si 0.004 2.206 52.421", "Co -1.925 5.543 54.689", "Si 5.774 1.097 55.406", "Co 1.924 5.544 45.662", "Si 1.928 5.541 47.957", "Si 1.922 1.100 46.368", "Co -0.003 4.433 48.674", "Si 0.012 4.424 50.980", "Si 3.843 6.658 49.381", "Co 5.783 3.315 51.678", "Si 5.774 3.321 53.972", "Si 1.929 5.540 52.421", "Co 3.850 2.209 54.689", "Si 0.000 4.431 55.406", "Co 3.848 2.210 45.662", "Si 3.853 2.207 47.957", "Si -0.003 4.434 46.368", "Co 1.922 1.099 48.674", "Si 1.937 1.091 50.980", "Si 5.768 3.324 49.381", "Co 3.858 6.649 51.678", "Si 3.850 6.654 53.972", "Si 3.854 2.206 52.421", "Co 1.925 5.543 54.689", "Si 1.925 1.097 55.406"], "doped": ["Si -1.916 3.330 7.884", "Si 0.008 4.442 8.643", "Si 0.010 4.439 10.997", "Si 1.935 5.550 11.784", "Si 1.937 5.548 14.140", "Si -3.838 6.659 14.926", "Si -3.837 6.656 17.283", "Si -3.840 6.665 7.884", "Si 1.934 1.108 8.643", "Si 1.935 1.105 10.997", "Si 3.860 2.216 11.784", "Si 3.862 2.214 14.140", "Si -1.913 3.325 14.927", "Si -1.912 3.323 17.284", "Si 1.934 3.331 7.884", "Si 3.859 4.442 8.643", "Si 3.860 4.439 10.997", "Si -1.914 5.550 11.784", "Si -1.913 5.548 14.140", "Si 0.012 6.659 14.926", "Si 0.014 6.656 17.283", "Si 0.009 6.664 7.884", "Si 5.783 1.107 8.643", "Si 5.785 1.105 10.997", "Si 0.010 2.216 11.784", "Si 0.012 2.214 14.140", "Si 1.936 3.325 14.926", "Si 1.938 3.323 17.283", "H -1.917 3.331 6.389", "H -3.843 6.665 6.389", "H 1.934 3.329 6.389", "H 0.007 6.664 6.388", "Si 1.938 1.100 18.067", "Si 1.940 1.098 20.423", "Si 3.863 2.209 21.211", "Si 3.864 2.206 23.568", "Si -1.909 3.318 24.346", "Si -1.907 3.316 26.699", "Si 0.012 4.425 27.495", "Si 0.011 4.422 29.851", "Si 1.944 5.537 30.596", "Si 0.013 4.434 18.070", "Si 0.015 4.432 20.427", "Si 1.939 5.543 21.215", "Si 1.941 5.541 23.574", "Si -3.833 6.652 24.359", "Si -3.831 6.650 26.718", "Si 1.942 1.093 27.510", "Si 1.943 1.091 29.872", "Si 3.870 2.203 30.658", "Si 5.788 1.100 18.070", "Si 5.789 1.097 20.427", "Si 0.016 2.208 21.211", "Si 0.018 2.206 23.568", "Si 1.941 3.317 24.359", "Si 1.942 3.315 26.718", "Si 3.872 4.424 27.495", "Si 3.877 4.420 29.852", "Si -1.907 5.535 30.659", "Si 3.862 4.434 18.070", "Si 3.864 4.432 20.427", "Si -1.910 5.544 21.211", "Si -1.909 5.543 23.568", "Si 0.015 6.653 24.359", "Si 0.016 6.651 26.717", "Si 5.792 1.100 27.495", "Si 5.794 1.101 29.851", "Si 0.017 2.205 30.658", "Si 1.944 5.535 32.934", "Si -3.852 6.634 33.774", "Si -3.972 6.565 36.114", "Sn 1.954 1.086 37.000", "Si 0.030 2.191 39.107", "Si 0.013 2.204 33.023", "Si 1.943 3.337 33.774", "Si 1.946 3.477 36.113", "Si 3.875 4.422 37.103", "Si 1.945 5.531 39.060", "Co 5.796 1.079 39.444", "Si 5.801 1.079 41.901", "Si 1.946 3.322 40.377", "Co 0.031 6.636 42.618", "Si 0.005 6.651 44.928", "Si 0.016 2.199 43.364", "Co 0.025 4.421 39.445", "Si 0.030 4.417 41.901", "Si 3.859 6.634 40.377", "Co 5.797 3.307 42.593", "Si 5.777 3.318 44.911", "Si 1.942 5.532 43.380", "Si -1.906 5.528 33.024", "Si 0.041 6.632 33.775", "Si 0.172 6.556 36.113", "Si 5.797 1.092 37.107", "Si 3.862 2.191 39.106", "Si 3.872 2.202 33.023", "Si -1.908 3.311 33.828", "Si -1.903 3.309 36.184", "Si 0.019 4.415 37.106", "Si -1.903 5.543 39.107", "Co 1.946 1.086 39.592", "Si 1.951 1.082 41.934", "Si 5.795 3.307 40.349", "Co 3.863 6.635 42.618", "Si 3.849 6.651 44.927", "Si 3.869 2.199 43.363", "Co 3.866 4.423 39.442", "Si 3.874 4.418 41.900", "Si 0.034 6.634 40.377", "Co 1.948 3.317 42.619", "Si 1.927 3.321 44.927", "Si -1.907 5.530 43.363", "Co -1.923 5.540 45.654", "Si -1.920 5.540 47.952", "Si 5.774 1.099 46.366", "Co 3.850 4.432 48.672", "Si 3.863 4.424 50.978", "Si -0.006 6.658 49.378", "Co 1.934 3.315 51.677", "Si 1.925 3.321 53.972", "Si -1.921 5.540 52.421", "Co 0.000 2.209 54.689", "Si 3.850 4.431 55.406", "Co 0.001 2.208 45.655", "Si 0.005 2.206 47.952", "Si 3.851 4.430 46.365", "Co 5.773 1.099 48.672", "Si 5.787 1.091 50.979", "Si 1.920 3.323 49.379", "Co 0.009 6.649 51.677", "Si 0.000 6.654 53.972", "Si 0.005 2.206 52.421", "Co -1.925 5.543 54.689", "Si 5.774 1.098 55.406", "Co 1.926 5.541 45.669", "Si 1.930 5.540 47.959", "Si 1.925 1.097 46.363", "Co -0.002 4.432 48.672", "Si 0.012 4.424 50.978", "Si 3.845 6.658 49.379", "Co 5.783 3.315 51.677", "Si 5.774 3.321 53.972", "Si 1.929 5.540 52.420", "Co 3.850 2.209 54.689", "Si 0.000 4.431 55.406", "Co 3.853 2.208 45.654", "Si 3.855 2.207 47.952", "Si -0.002 4.430 46.366", "Co 1.924 1.098 48.670", "Si 1.937 1.090 50.977", "Si 5.770 3.323 49.379", "Co 3.858 6.649 51.677", "Si 3.850 6.654 53.972", "Si 3.854 2.207 52.421", "Co 1.925 5.543 54.689", "Si 1.925 1.098 55.406"]}, "run_times": ["r²SCAN relaxation in our DFT code, 8 runs (156 atoms): 187 to 282 s each on 16 vCPUs (AMD EPYC).", "search of the dopant's sites with the learned potential PET-MAD (156 atoms): 369 s on 16 vCPUs (Intel Xeon).", "r²SCAN single point in our DFT code, 23 runs (156 atoms): 98 to 493 s each on 16 vCPUs (AMD EPYC).", "HSE06 single point in our DFT code, 12 runs (156 atoms): 222 to 462 s each on 32 vCPUs (AMD EPYC).", "r²SCAN relaxation in our DFT code, 4 runs (468 atoms): 652 to 978 s each on 32 vCPUs (AMD EPYC).", "r²SCAN single point in our DFT code, 4 runs (468 atoms): 395 to 691 s each on 32 vCPUs (AMD EPYC).", "r²SCAN band edges of a bulk crystal in our DFT code, 2 runs (2 atoms): 5 s each on 16 vCPUs (AMD EPYC).", "HSE06 band edges of a bulk crystal in our DFT code (2 atoms): 7 s on 16 vCPUs (AMD EPYC)."]}